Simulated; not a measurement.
{"formula": "C14H18CdO12S2", "space_group": "P-1", "property": "band gap under pressure", "method": {"name": "r²SCAN+rVV10, from cells of slightly less and more volume with the shape and atoms relaxed, at 0 K", "program": "dft", "known_error": "In our tests of r²SCAN on nine mostly stiff crystals without moments, the gap's dE/d ln V was on average 1.0 eV from the measured one and its dE/dP 7 meV per GPa, though a soft crystal's error per GPa can be many times that."}, "notes": ["Its molecules, chains or layers are only weakly bound to one another, so the modulus, and any slope per GPa, is rough.", "The remaining notes are on the crystal's structure and ground state.", "The gap in r²SCAN+rVV10 is typically 20 to 30% too narrow, by our tests."], "caution": "Some of these results are doubtful; see the notes after them.", "values": {"gap_slope_with_pressure_meV_per_GPa": -13.3, "gap_slope_with_log_volume_eV": 0.26, "least_direct_gap_slope_with_log_volume_eV": 0.16, "hydrostatic_bulk_modulus_GPa": 19.5}, "structure": {"cell": {"a": 5.673, "b": 6.899, "c": 11.709, "alpha": 94.99, "beta": 89.2, "gamma": 106.85}, "sites": [["Cd", "1a", 0, 0, 0], ["H", "2i", 0.0337, 0.6289, 0.8833], ["H", "2i", 0.0848, 0.7133, 0.2976], ["H", "2i", 0.1431, 0.2954, 0.1964], ["H", "2i", 0.1183, 0.6381, 0.5005], ["H", "2i", 0.0992, 0.1422, 0.5154], ["H", "2i", 0.1279, 0.0455, 0.7134], ["H", "2i", 0.3304, 0.4155, 0.9018], ["H", "2i", 0.3564, 0.6023, 0.7581], ["H", "2i", 0.4269, 0.646, 0.9443], ["C", "2i", 0.2625, 0.7465, 0.3397], ["C", "2i", 0.2816, 0.7023, 0.4519], ["C", "2i", 0.2759, 0.1697, 0.557], ["C", "2i", 0.2928, 0.1196, 0.6678], ["C", "2i", 0.4596, 0.2933, 0.3748], ["C", "2i", 0.4753, 0.8369, 0.2812], ["C", "2i", 0.5124, 0.745, 0.5042], ["O", "2i", 0.0842, 0.2924, 0.1178], ["O", "2i", 0.1902, 0.8342, 0.1103], ["O", "2i", 0.2572, 0.2486, 0.3271], ["O", "2i", 0.3307, 0.6243, 0.6754], ["O", "2i", 0.319, 0.5506, 0.8875], ["O", "2i", 0.3828, 0.1798, 0.9305], ["S", "2i", 0.4583, 0.9294, 0.1438]], "relaxed_in": "r²SCAN+rVV10", "starting_structure": "a measured one from the Crystallography Open Database"}, "ground_state": {"method": "r²SCAN+rVV10", "program": "dft", "energy_above_hull_meV_per_atom": 162, "band_gap_eV": 2.7, "magnetic_order": "none"}, "notes_on_the_results": {"notes": ["With 2% less and more volume (steps of 0.02 in ln V), and the shape and atoms relaxed, the pressure changes by +0.42 and −0.36 GPa, which is a bulk modulus of 19.5 GPa. Each 1% of volume changes a by 0.16%, b by 0.51% and c by 0.15%, and the angles too.", "The r²SCAN+rVV10 gap changes by −6 meV when squeezed and by +5 meV when stretched, so dE/d ln V is 0.26 eV and dE/dP is −13.3 meV per GPa.", "The least direct gap changes by −2 meV when squeezed and by +4 meV when stretched, so its dE/d ln V is 0.16 eV and its dE/dP is −8.4 meV per GPa.", "A slope of under 1 eV in the volume is within the method's error, so even its sign is unsure.", "The remaining notes are on the crystal's structure and ground state.", "Its volume ends 7% smaller than in the measured structure from which it began. The calculation leaves out thermal and zero-point expansion."]}, "run_times": {"this_property": ["r²SCAN+rVV10 relaxation in a fixed cell, 11 runs (47 atoms, 100 k-points): from 24 s (1 step) to 98 s (10 steps) on 16 vCPUs (AMD EPYC), summing to 11 min.", "r²SCAN+rVV10 single point with band energies, 3 runs (47 atoms, 24 k-points, bands at 51 k-points): 12 to 16 s each on 16 vCPUs (AMD EPYC), summing to 42 s.", "Together these used 3.2 vCPU-hours."]}}